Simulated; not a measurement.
{"formula": "BaSm2ZnO5", "space_group": "Pnma", "property": "elastic stiffness", "method": {"name": "r²SCAN, from the stresses under strains of about 1% with the atoms relaxed, at 0 K", "program": "our DFT code", "known_error": "In our tests of r²SCAN on semiconductors and insulators without moments, the bulk modulus was typically 6% from the measured one (167 crystals), and the shear modulus 4%, mostly too high (57)."}, "notes": ["The constants are the independent ones, in Voigt's notation, with x along a and y in the plane of a and b.", "The first three moduli are a polycrystal's, as Hill's means of Reuss's and Voigt's bounds, and they give the sound speeds and the Debye temperature. The hydrostatic bulk modulus is a single crystal's, in the limit of zero pressure. The minimum conductivity is Cahill's estimate of what vibrations alone would carry in the same solid fully disordered, at high temperature, and isn't the crystal's.", "An elastically stable crystal can still have unstable vibrations.", "With 4f held in the core, any softening from those electrons' order or their response to a strain is left out. In our tests on 19 such crystals of trivalent lanthanides, eight of them elements, the bulk modulus was typically 4% from the measured one.", "The remaining notes are on the crystal's structure and ground state.", "Sm is calculated as trivalent, with its 4f electrons held in the core, so their moment and levels are left out. Its PAW file is pslibrary's, regenerated with an added f projector that was set by agreement with VASP.", "Sm's empty 4f level may really lie below the conduction band, and narrow the gap.", "The gap in r²SCAN is usually too narrow, unless a real 4f level lies inside it."], "values": {"bulk_modulus_GPa": 132, "shear_modulus_GPa": 59.4, "young_modulus_GPa": 155, "poisson_ratio": 0.3, "elastically_stable": true, "elastic_constants_GPa": {"C11": 231, "C12": 75.3, "C13": 92.5, "C22": 275, "C23": 73.5, "C33": 205, "C44": 53.6, "C55": 77.5, "C66": 30.7}, "density_g_per_cm3": 7.38, "hydrostatic_bulk_modulus_GPa": 132, "bulk_modulus_bounds_GPa": [132, 133], "shear_modulus_bounds_GPa": [55.1, 63.7], "universal_anisotropy_index": 0.79, "bulk_over_shear_modulus": 2.23, "young_moduli_along_x_y_z_GPa": [182, 239, 161], "linear_compressibilities_along_x_y_z_per_TPa": [2.41, 2.18, 3.0], "longitudinal_sound_speed_km_per_s": 5.35, "transverse_sound_speed_km_per_s": 2.84, "mean_sound_speed_km_per_s": 3.17, "debye_temperature_K": 386, "minimum_lattice_thermal_conductivity_W_per_m_K": 1.0}, "structure": {"cell": {"a": 12.556, "b": 5.808, "c": 7.204}, "sites": [["Ba", "4c", 0.0988, 0.25, 0.0764], ["Sm", "4c", 0.2074, 0.25, 0.6186], ["Sm", "4c", 0.4251, 0.25, 0.8989], ["Zn", "4c", 0.3498, 0.25, 0.3089], ["O", "4c", 0.4011, 0.25, 0.5676], ["O", "8d", 0.0654, 0.5065, 0.6691], ["O", "8d", 0.2247, 0.0048, 0.3532]], "relaxed_in": "r²SCAN", "starting_structure": "a measured one from the Crystallography Open Database"}, "ground_state": {"method": "r²SCAN", "program": "our DFT code", "energy_above_hull_meV_per_atom": 0, "magnetic_order_without_4f_moments": "none"}, "run_times": {"this_property": ["Our DFT code, r²SCAN relaxation in a fixed cell for the elastic constants, 7 runs (36 atoms, 40 k-points): from 27 s (5 steps) to 81 s (4 steps) on 16 vCPUs, summing to 6.5 min."]}}